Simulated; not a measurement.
{"formula": "Cs2CeAg2Te4", "space_group": "C2/m", "property": "effective masses", "method": {"name": "r²SCAN+rVV10 without spin–orbit coupling or phonons, as the bare bands' conductivity masses, averaged over each edge's carriers at 300 K", "program": "The DFT code and BoltzTraP2 26.3.1"}, "notes": ["A carrier's mass is the harmonic mean over directions.", "The distance to the next band is the least at one k-point, among the states within 0.1 eV of the edge.", "A density-of-states mass gives the effective density of states at 300 K, and can lie under the conductivity mass where a band isn't parabolic.", "Spin–orbit coupling on its heavy atoms can change the masses markedly.", "Values are capped at 50 mₑ. A heavier mass is only rough, and the interpolation's noise can make it far too light.", "Coordinates of k are in the reciprocal axes of the conventional cell.", "The remaining notes are on the crystal's structure and ground state.", "r²SCAN leaves the 4f electron of trivalent Ce at the Fermi level, which can make an insulator a metal. A partly filled 4f shell has several states in r²SCAN, and a calculation can end in one that is up to 0.1 eV per atom above the lowest.", "The ground state's two gaps alone don't show whether spin–orbit coupling has inverted the bands.", "r²SCAN+rVV10 puts Cu's and Ag's filled d levels too high, so such a compound's gap is typically 0.6 to 1.1 eV too narrow, and can close."], "caution": "Some of these results are doubtful; see the notes after them.", "values": {"electron_mass_mₑ": 28, "electron_masses_by_direction_mₑ": {"along b": 9.5, "at 5° from c": "over 50", "at 5° from the normal to the bc plane": "over 50"}, "electron_density_of_states_mass_mₑ": 24, "effective_density_of_conduction_states_at_300_K_per_cm3": 2.9e+21, "conduction_bottom_at": "zone-boundary point k = (0.5, 0.5, 0)", "distance_to_the_next_conduction_band_eV": 0.01, "hole_mass_mₑ": 1.1, "hole_masses_by_direction_mₑ": {"along b": 0.4, "along a": 3.8, "normal to the ab plane": "over 50"}, "hole_density_of_states_mass_mₑ": 3.2, "effective_density_of_valence_states_at_300_K_per_cm3": 1.4e+20, "valence_top_at": "Γ", "distance_to_the_next_valence_band_eV": 0.26}, "structure": {"cell": {"a": 16.481, "b": 4.555, "c": 8.912, "beta": 108.51}, "sites": [["Cs", "4i", 0.1348, 0, 0.5683], ["Ag", "4i", 0.3185, 0, 0.0155], ["Ce", "2a", 0, 0, 0], ["Te", "4i", 0.1935, 0, 0.1808], ["Te", "4i", 0.486, 0, 0.2298]], "relaxed_in": "r²SCAN+rVV10", "starting_structure": "a calculated one from the Alexandria database"}, "ground_state": {"method": "r²SCAN+rVV10", "program": "dft", "energy_above_hull_meV_per_atom": 0, "magnetic_order": "none"}, "notes_on_the_results": {"notes": ["Electrons, whose edge lies at the zone-boundary point k = (0.5, 0.5, 0): 9.54 mₑ along b, 800 at 5° from c and 3600 at 5° from the normal to the bc plane, with a harmonic mean of 28.2. Their density-of-states mass, with all bands and valleys, is 23.8 mₑ. At the edge's own wavevector, the next band lies 0.02 eV higher. Among the states within 0.1 eV of the edge, that vertical distance falls to about 0.01 eV.", "Holes, whose edge lies at Γ: 0.40 mₑ along b, 3.75 along a and 740 normal to the ab plane, with a harmonic mean of 1.09. Their density-of-states mass, with all bands and valleys, is 3.19 mₑ. At the edge's own wavevector, the next band lies 0.37 eV lower. Among the states within 0.1 eV of the edge, that vertical distance falls to about 0.26 eV.", "HSE06 puts the conduction bottom near k = (0, 0.5, 0), so the electrons' masses may differ from these.", "The gap of these bands, 0.23 eV, is well under HSE06's with spin–orbit coupling, 0.63, so their edges may be other states than the real ones, or have other shapes.", "The conduction band may be cerium's 4f, which r²SCAN misplaces.", "The remaining notes are on the crystal's structure and ground state.", "Its Ce comes out tetravalent, with no moment, which is doubtful in a compound without N, O, F or Cl: in our tests Ce was trivalent in all 30 such compounds that had a gap and a measured structure, though most of their formulas ask for that. So the real crystal, if it exists, may have moments on Ce, and then a narrower gap or none, whatever the method's usual error."], "on_the_method": {"known_error": "We have no test on bands as narrow as its electrons', whose masses depend strongly on the functional, and whose real carriers often hop as small polarons."}}, "run_times": {"this_property": ["r²SCAN+rVV10 single point with band energies, 5 runs (9 atoms, 80 k-points): from 8 s (bands at 50 k-points) to 48 s (bands at 268 k-points) on 16 vCPUs, summing to 2.0 min.", "r²SCAN+rVV10 single point with band energies (9 atoms, 80 k-points, bands at 1 k-point): 23 s on 4 vCPUs (Intel Xeon).", "BoltzTraP2, band interpolation and Boltzmann transport (9 atoms, 9 bands, 535 irreducible k-points): 6 s on 4 vCPUs (Intel Xeon).", "Together these used 34 vCPU-minutes."]}}